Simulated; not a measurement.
{"formula": "LaCuO2", "space_group": "R-3m", "property": "point defect", "of": {"defect": "Cu on La's site"}, "method": {"name": "r²SCAN supercell at one k-point, searched from several starting structures in PBEsol, corrected for its size, and set against HSE06's band edges", "program": "VASP 6.6.1, with our DFT code for the band edges and the permittivity, and pydefect 0.10.1 for the correction", "known_error": "This sort of defect wasn't checked systematically, but donors' levels deeper than 0.1 eV were 0.4 eV from measured ones on average, and anion vacancies' 0.6 eV; formation energies were 0.5 eV off for Schottky and Frenkel pairs, nearly all in halides, and a like calculation of neutral oxygen vacancies was 0.8 eV off."}, "notes": ["Charges from +2 to −4 were calculated, in a supercell of 48 atoms whose images lie 9.8 Å apart. There, at one mean-value k-point, away from Γ, VASP relaxed 27 defect structures with PBEsol, and then, with r²SCAN, the best at each charge that the defect held. A relaxation stops, often at its first step in the second functional, once it is predicted to gain under 4 meV more in the first or 8 meV in the second, and that gain is counted. One that runs out of steps may have up to 50 meV left. The size correction (after Kumagai and Oba) uses a static permittivity of 8.3 to 14.2 by axis.", "The remaining notes are on the crystal's structure and ground state.", "r²SCAN binds monovalent Cu in oxides too weakly against divalent Cu and the metal, by about 0.1 eV for each Cu atom in our test against measurement. So it makes Cu₂O unstable against CuO and Cu, though the real one is stable.", "r²SCAN puts Cu's and Ag's filled d levels too high, so such a compound's gap is typically 0.8 to 1.5 eV too narrow, and can close."], "caution": "Some of these results are doubtful; see the notes after them.", "structure": {"cell": {"a": 3.853, "c": 16.889}, "sites": [["La", "3a", 0, 0, 0], ["Cu", "3b", 0, 0, 0.5], ["O", "6c", 0, 0, 0.3937]], "relaxed_in": "r²SCAN", "starting_structure": "a measured one from the Crystallography Open Database"}, "values": {"stable_charges": null, "transition_levels": null, "formation_energy_with_fermi_level_at_valence_band_top_eV": null, "formation_energy_with_fermi_level_in_mid_gap_eV": null}, "ground_state": {"method": "r²SCAN", "program": "our DFT code", "energy_above_hull_meV_per_atom": 19, "magnetic_order": "none"}, "notes_on_the_results": {"notes": ["The band edges are HSE06's, by our DFT code, 3.9 eV apart. Aligned by the mean electrostatic potential, HSE06's valence-band top lies 0.89 eV below r²SCAN's, and its conduction-band bottom 0.22 eV above r²SCAN's, whose gap is 2.75 eV with the supercell's settings. Unless it is said below, a deep level stays put while those edges move, so its depth changes by that edge's shift.", "The defect's levels aren't settled, since at a charge of −4 the whole cell rearranged. Started from the same rearrangement, the perfect supercell gains nothing that matters in PBEsol, so the rearrangement is the defect's own, and reaches too far for this cell.", "The study goes on without counting those runs of the defect, so none of the numbers below is settled. As the Fermi level rises through the gap, the defect's charge goes from +2 to 0, then −1, then −2. (+2/0) lies 0.59 eV above the valence-band top and 3.28 eV below the conduction-band bottom. It takes more than one electron at once (negative U), and there the charge +1 lies 0.45 eV higher. (0/−1) lies 0.94 eV above the valence-band top and 2.93 eV below the conduction-band bottom. (−1/−2) lies 1.79 eV above the valence-band top and 2.07 eV below the conduction-band bottom.", "At a charge of −2, it has 2 O at 1.86 Å, where La had 6 O at 2.45 Å (of which 4 O are now 2.90 to 3.97 Å away), and lies 1.4 Å off the site. At a charge of −1, with one unpaired electron and 44% of the atoms' spin on one Cu, it has 3 O at 1.87 to 2.06 Å, where La had 6 O at 2.45 Å (of which 3 O are now 3.51 to 3.78 Å away), and lies 1.2 Å off the site. At a charge of 0, it has 3 O at 1.85 to 2.01 Å, where La had 6 O at 2.45 Å (of which 3 O are now 3.45 to 3.71 Å away), and lies 1.2 Å off the site. At a charge of +2, it has 6 O at 2.12 to 2.19 Å, where La had 6 O at 2.45 Å.", "Formation energy, not settled: 1.62 eV with the Fermi level in mid-gap (1.58 eV at the valence-band top and −2.25 eV at the conduction-band bottom), under the conditions of growth that favour the defect most, with chemical potentials, counted from the elements at 0 K, of 0.00 eV for Cu and −6.98 eV for La, in equilibrium with solid CuO from the Materials Project. Under the conditions that favour it least, it costs 0.20 eV more. Where the energy is below zero, the defect would form until it had moved the Fermi level. These energies put the crystal 19 meV per atom above its competing phases of other formulas, which is within the functional's error, so it is taken as level with them, which narrows the chemical potentials' range or fixes them.", "At a charge of −1 the defect can capture an electron from the conduction-band bottom, which frees 2.07 eV. Its luminescence isn't settled, since its levels aren't, so these numbers are only for information. The atoms then move, by 6.1 amu^½ Å in mass-weighted distance, and give 0.76 eV to phonons, so the emission peaks at 1.31 eV. Of that relaxation, 0.26 eV is the correction for the cell's size, mostly for the ions' polarisation beyond it. The motion and its forces are only those within the cell. By the forces that set off that motion, the phonons' mean energy is 34 meV, and so the Huang–Rhys factor is 23. That makes the band 0.38 eV wide at half its height in the cold, and 0.50 eV at 300 K. The two states' parabolas cross 0.56 eV up, which is the classical barrier to capture without light. Any error in HSE06's gap passes into these energies.", "At a charge of −4 at least one starting structure didn't settle, or rearranged the whole cell, and is left out. Where Cu has a partly filled d or f shell, its levels are less sure, since r²SCAN misplaces such a shell. Much of the conduction-band bottom lies on La, whose 4f levels r²SCAN misplaces, so the defect's levels are less sure than usual. (+2/0) lies inside r²SCAN's own valence band, and is in the gap only if it really stays put while that edge moves to HSE06's.", "These further numbers aren't settled. Another state at a charge of −4 isn't counted, since the whole cell rearranged. If it is counted, then by r²SCAN's own states, at +2, +1, 0, −1, −2, −3 and −4, (−2/−4) lies 0.28 eV below the conduction-band bottom.", "Places off the site weren't searched at a charge of −2, and so small an ion may lie lower at one. Only the nearest neighbours are listed, so longer bonds may be left out."]}, "run_times": {"this_property": ["Our DFT code, r²SCAN single point (4 atoms, 196 k-points): 6 s on 4 vCPUs (AMD EPYC).", "Our DFT code, HSE06 single point with band energies (4 atoms, 196 k-points, bands at 1 k-point): 17 s on 16 vCPUs (AMD EPYC).", "Our DFT code, r²SCAN single point with band energies (4 atoms, 256 k-points, bands at 4 k-points): 6 s on 4 vCPUs (AMD EPYC).", "Our DFT code, r²SCAN DFPT Γ-point phonons, permittivity and Born charges with their ground state (4 atoms, 196 k-points, further k-points of its own for the field's response): 22 s on 4 vCPUs (AMD EPYC).", "pydefect, finite-size charge corrections, 31 runs: 2 to 3 s each on 4 vCPUs (AMD EPYC), summing to 67 s.", "Its runs, timed or not, include those on the perfect crystal, and any on an element, but not those behind its hull of competing phases."]}}